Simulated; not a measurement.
{"series": "the step X• + H₂S → X–SH + H (X is the site's own atom), at the dangling bonds in a stack of HfSiO₄ on Si(001)", "what_changes": "the site", "about": "These values are gathered from the members' own records, and the series may have further members that aren't given here. A pair of members is compared in the methods that have both. The methods disagree on it if two put it in opposite orders, each by more than any stated margin, and it's otherwise too close to tell if one is within that margin. Signs are counted likewise. A percentage is null where the mean size is within the margin. Agreement between methods doesn't show that they're right.", "quantities": [{"quantity": "the reverse barrier, in eV", "methods_and_checks": ["Plane-wave PAW DFT, with waves that fade out about a cutoff of 510 eV and end at 561, the one k-point (¼, ¼, ¼) and 0.01 eV of Gaussian smearing. A learned potential proposed each route, and r²SCAN and HSE06 each relaxed its ends and its elastic band, unless a member's note says otherwise. The other hybrids are single points on HSE06's path, and the other functionals on r²SCAN's. Each member has its own lowest route, so the partner atoms can differ, as well as what the series changes. A route has a start and an end. Each is this route's own local minimum, with the reactants or the products side by side, and their lowest form can lie well under it. A site alone was relaxed once from the clean stack's structure, with no search for lower forms. Against 10 measured activation energies of H₂'s reaction with dangling bonds and of the H's loss, with zero-point terms, HSE06 was 0.35 eV off on average (16% of their size). That missed our marks, but beat predicting no change between like cases. The others' mean misses were: HISS 0.36 eV (17%), r²SCAN 0.39 eV (18%). At the Si and Ge of a channel, its barriers counted from H₂ in the gas were on average 0.33 eV too low (21%), and its energies to free an H atom 0.48 eV too high (18%). Some of the measured barriers count from H₂ dissolved in the oxide, which could move that first error by 0.1 eV (6%) either way. Those are all in Si, SiGe, SiC or SiO₂, and no other material's, passivant's or step's energy was checked."], "members": [{"member": "a dangling bond on Si, backed by three Si, at H114, 0.6 Å into the Si from interface 1, the upper (001) face of Si under HfSiO₄", "note": "In HSE06 and r²SCAN the H that is given off ends bonded to Si90, and not as a free atom. In HSE06 and r²SCAN the program warned that an end may lie above its minimum, which would make the barrier from it too low. In HSE06 the path passes a well of at least 0.42 eV, so it is more than one step, and only one of its tops was climbed. In HSE06 the path dips at least 0.27 eV under its start on that side of the top, so the barrier from that dip is higher. In r²SCAN the path passes a well of at least 0.44 eV, so it is more than one step, and only one of its tops was climbed. In r²SCAN the path dips at least 0.33 eV under its start on that side of the top, so the barrier from that dip is higher.", "HSE06": 0.37, "HISS": 0.39, "LC-ωPBE": 0.43, "r²SCAN": 0.37, "r²SCAN+rVV10": 0.37, "RPBE": 0.33}, {"member": "a dangling bond on Si, backed by two Si and one O, at H120, 0.6 Å into the Si from interface 2, the lower (001) face of Si under HfSiO₄", "note": "In HSE06 and r²SCAN the step between the relaxed ends differs from its name, as Si2–S235 is bonded at both ends. In HSE06 and r²SCAN the H that is given off ends bonded to Si12, and not as a free atom.", "HSE06": 0.87, "HISS": 1.04, "LC-ωPBE": 1.21, "r²SCAN": 0.88, "r²SCAN+rVV10": 0.89, "RPBE": 0.68}], "agreement": {"margin": 0.05, "all methods": {"on_each_member's_sign": {"agree": 2, "disagree": 0}, "on_each_pair's_order": {"agree": 1, "disagree": 0}}, "HISS against HSE06": {"on_each_member's_sign": {"agree": 2, "disagree": 0}, "on_each_pair's_order": {"agree": 1, "disagree": 0}, "mean_difference": 0.095, "mean_absolute_difference_as_percent_of_the_mean_size": 15.3, "mean_absolute_difference_in_changes_between_members_as_percent_of_their_mean_size": 30.0}, "LC-ωPBE against HSE06": {"on_each_member's_sign": {"agree": 2, "disagree": 0}, "on_each_pair's_order": {"agree": 1, "disagree": 0}, "mean_difference": 0.2, "mean_absolute_difference_as_percent_of_the_mean_size": 32.3, "mean_absolute_difference_in_changes_between_members_as_percent_of_their_mean_size": 56.0}, "r²SCAN against HSE06": {"on_each_member's_sign": {"agree": 2, "disagree": 0}, "on_each_pair's_order": {"agree": 1, "disagree": 0}, "mean_difference": 0.005, "mean_absolute_difference_as_percent_of_the_mean_size": 0.8, "mean_absolute_difference_in_changes_between_members_as_percent_of_their_mean_size": 2.0}, "r²SCAN+rVV10 against HSE06": {"on_each_member's_sign": {"agree": 2, "disagree": 0}, "on_each_pair's_order": {"agree": 1, "disagree": 0}, "mean_difference": 0.01, "mean_absolute_difference_as_percent_of_the_mean_size": 1.6, "mean_absolute_difference_in_changes_between_members_as_percent_of_their_mean_size": 4.0}, "RPBE against HSE06": {"on_each_member's_sign": {"agree": 2, "disagree": 0}, "on_each_pair's_order": {"agree": 1, "disagree": 0}, "mean_difference": -0.115, "mean_absolute_difference_as_percent_of_the_mean_size": 18.5, "mean_absolute_difference_in_changes_between_members_as_percent_of_their_mean_size": 30.0}}}, {"quantity": "the top's height over the separated reactants, with the site neutral, any molecule in the gas and any carrier at the band edge of Si, in eV", "methods_and_checks": ["Plane-wave PAW DFT, with waves that fade out about a cutoff of 510 eV and end at 561, the one k-point (¼, ¼, ¼) and 0.01 eV of Gaussian smearing. A learned potential proposed each route, and r²SCAN and HSE06 each relaxed its ends and its elastic band, unless a member's note says otherwise. The other hybrids are single points on HSE06's path, and the other functionals on r²SCAN's. Each member has its own lowest route, so the partner atoms can differ, as well as what the series changes. A route has a start and an end. Each is this route's own local minimum, with the reactants or the products side by side, and their lowest form can lie well under it. A site alone was relaxed once from the clean stack's structure, with no search for lower forms. Against 10 measured activation energies of H₂'s reaction with dangling bonds and of the H's loss, with zero-point terms, HSE06 was 0.35 eV off on average (16% of their size). That missed our marks, but beat predicting no change between like cases. The others' mean misses were: HISS 0.36 eV (17%), r²SCAN 0.39 eV (18%). At the Si and Ge of a channel, its barriers counted from H₂ in the gas were on average 0.33 eV too low (21%), and its energies to free an H atom 0.48 eV too high (18%). Some of the measured barriers count from H₂ dissolved in the oxide, which could move that first error by 0.1 eV (6%) either way. Those are all in Si, SiGe, SiC or SiO₂, and no other material's, passivant's or step's energy was checked."], "members": [{"member": "a dangling bond on Si, backed by three Si, at H114, 0.6 Å into the Si from interface 1, the upper (001) face of Si under HfSiO₄", "note": "In HSE06 and r²SCAN the H that is given off ends bonded to Si90, and not as a free atom. In HSE06 and r²SCAN the program warned that an end may lie above its minimum, which would make the barrier from it too low. In HSE06 the path passes a well of at least 0.42 eV, so it is more than one step, and only one of its tops was climbed. In HSE06 the path dips at least 0.27 eV under its start on that side of the top, so the barrier from that dip is higher. In r²SCAN the path passes a well of at least 0.44 eV, so it is more than one step, and only one of its tops was climbed. In r²SCAN the path dips at least 0.33 eV under its start on that side of the top, so the barrier from that dip is higher."}, {"member": "a dangling bond on Si, backed by two Si and one O, at H120, 0.6 Å into the Si from interface 2, the lower (001) face of Si under HfSiO₄", "note": "In HSE06 and r²SCAN the step between the relaxed ends differs from its name, as Si2–S235 is bonded at both ends. In HSE06 and r²SCAN the H that is given off ends bonded to Si12, and not as a free atom.", "HSE06": 1.41, "HISS": 1.53, "LC-ωPBE": 1.77, "r²SCAN": 1.14, "r²SCAN+rVV10": 0.78, "RPBE": 1.94}]}]}